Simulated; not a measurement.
{"formula": "Rb2KAt3", "space_group": "P-3m1", "property": "effective masses", "method": {"name": "r²SCAN+rVV10 without spin–orbit coupling or phonons, as the bare bands' conductivity masses, averaged over each edge's carriers at 300 K", "program": "The DFT code and BoltzTraP2 26.3.1", "known_error": "Without spin–orbit coupling, masses in compounds of Tl, Pb, Bi, Po or At can be far off, and in our tests on two lead chalcogenides were about four times the measured ones or more."}, "notes": ["A carrier's mass is the harmonic mean over directions.", "The distance to the next band is the least at one k-point, among the states within 0.1 eV of the edge.", "Spin–orbit coupling on its heavy atoms can change the masses markedly.", "The remaining notes are on the crystal's structure and ground state.", "Nearly all the compounds of At from which the hull is built are copies of like elements' compounds, so a missing competing phase is likelier than usual.", "Spin–orbit coupling, left out unless a result names it, is strong in At. In our r²SCAN tests it raised four astatides' formation energies by 0.2 eV per At atom, lowered KAtF₄'s by as much, and narrowed the astatides' gaps by up to 0.9 eV.", "The gap in r²SCAN+rVV10 is typically 20 to 30% too narrow, by our tests.", "With spin–orbit coupling a gap in r²SCAN+rVV10 is usually too narrow, so it needn't be nearer the real one than the gap without."], "structure": {"cell": {"a": 5.209, "c": 12.79}, "sites": [["Rb", "2d", "1/3", "2/3", 0.3284], ["K", "1a", 0, 0, 0], ["At", "1b", 0, 0, 0.5], ["At", "2d", "1/3", "2/3", 0.8435]], "relaxed_in": "r²SCAN+rVV10", "starting_structure": "a guess, made by putting other elements into another crystal's structure, with its cell estimated from like compounds, by learned potentials and a fit to DFT's volumes"}, "values": {"electron_mass_mₑ": 0.28, "electron_density_of_states_mass_mₑ": 0.28, "effective_density_of_conduction_states_at_300_K_per_cm3": 3.7e+18, "conduction_bottom_at": "Γ", "distance_to_the_next_conduction_band_eV": 1.26, "hole_mass_mₑ": 2.2, "hole_masses_by_direction_mₑ": {"in the ab plane": 2.2, "along c": 2.3}, "hole_density_of_states_mass_mₑ": 3.7, "effective_density_of_valence_states_at_300_K_per_cm3": 1.8e+20, "valence_top_at": "Γ", "distance_to_the_next_valence_band_eV": 0.0}, "ground_state": {"method": "r²SCAN+rVV10", "program": "dft", "energy_above_hull_meV_per_atom": 1, "magnetic_order": "none"}, "notes_on_the_results": {"notes": ["Three bands meet at the valence top, to within 5 meV."]}, "run_times": {"this_property": ["r²SCAN+rVV10 single point with band energies, 2 runs (6 atoms, 36 k-points): 11 s (bands at 31 k-points) and 37 s (bands at 66 k-points) on 4 vCPUs.", "r²SCAN+rVV10 single point with band energies, 4 runs (6 atoms, 36 k-points): from 7 s (bands at 119 k-points) to 35 s (bands at 320 k-points) on 16 vCPUs, summing to 68 s.", "BoltzTraP2, band interpolation and Boltzmann transport (6 atoms, 9 bands, 291 irreducible k-points): 12 s on 4 vCPUs (Intel Xeon).", "Together these used 22 vCPU-minutes."]}}